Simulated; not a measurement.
{"formula": "ZnP4", "space_group": "P4_12_12", "property": "refractive index and optical absorption", "method": {"name": "r²SCAN by independent particles, moved to HSE06's gap, without excitons, local fields, phonons or spin–orbit coupling", "program": "dft", "known_error": "In our tests on 54 crystals with direct gaps over 1.2 eV, it missed the refractive index measured below the gap by 3% on average, while Abbe numbers were about a quarter too high, and absorption near the edge was often only half the measured."}, "notes": ["The onsets share the error of HSE06's gap. In our tests on 150 semiconductors to which it gave 1 to 4 eV, HSE06 missed the measured gap by 0.3 eV on average, and was up to about 1 eV too narrow in ionic ones.", "Coordinates of k are in the reciprocal axes of the conventional cell.", "The remaining notes are on the crystal's structure and ground state.", "The gap in r²SCAN is typically 20 to 30% too narrow, by our tests."], "caution": "Some of these results are doubtful; see the notes after them.", "values": {"refractive_index_at_long_wavelengths": 3.52, "electronic_permittivity": 12.4, "refractive_index_at_589_nm": 3.95, "refractive_index_at_589_nm_by_polarisation": {"across c": 3.99, "along c": 3.88}, "birefringence_at_long_wavelengths": 0.078, "birefringence_at_589_nm": 0.112, "abbe_number": null, "onset_of_direct_absorption_at_1_per_μm_eV": 1.59, "onset_above_band_gap_eV": 0.04, "onset_of_direct_absorption_at_10_per_μm_eV": 1.88, "direct_absorption_at_589_nm_per_μm": 11, "efficiency_of_an_ideal_solar_cell_0.5_μm_thick_by_direct_absorption_percent": 29.7}, "structure": {"cell": {"a": 5.021, "c": 14.531}, "sites": [["Zn", "4a", 0.1966, 0.1966, 0], ["P", "8b", 0.0121, 0.8988, 0.1251], ["P", "8b", 0.0748, 0.6813, 0.799]], "relaxed_in": "r²SCAN", "starting_structure": "a calculated one from the Materials Project"}, "ground_state": {"method": "r²SCAN", "program": "dft", "energy_above_hull_meV_per_atom": 49, "magnetic_order": "none"}, "notes_on_the_results": {"notes": ["Every transition is moved up by 0.38 eV, which makes the least direct gap 1.59 eV, as in HSE06. The band gap in HSE06 is 1.55 eV, and without phonons nothing is absorbed between the two.", "The transition across r²SCAN's least direct gap, at a point near k = (0, 0, 0.17), is weak: its Kane energy 2|p|²/m is 0.14 eV, as a mean over polarisations (0.00 across c and 0.41 along c). The first transition at that point whose mean Kane energy is 1 eV or more lies 0.12 eV higher.", "Up to 9 eV, the mean ε₂, smoothed, has a peak of 19 at 4.3 eV.", "Light of 589 nm lies above the direct gap, so the index there is the real part of a complex one, which we haven't tested and which can change fast with the wavelength. The mean index rises by 0.0466 from 656 to 486 nm, for an Abbe number of 63.4, which doesn't count, since the crystal absorbs at or near those wavelengths.", "Sunlight (AM1.5G) offers 27.2 mA/cm² above the band gap of 1.55 eV, of which a film 500 nm thick on a mirror, with no reflection at its front, absorbs 25.8. With only the radiative loss of a perfect absorber with that gap, a film's efficiency would be 29.7%."]}, "run_times": {"this_property": ["HSE06 single point with band energies (20 atoms, 50 k-points, bands at 4 k-points): 2.4 min on 16 vCPUs (AMD EPYC).", "r²SCAN single point with independent-particle optics, 2 runs (20 atoms, 50 k-points): 33 s (1 k-point for the optics, 28 empty bands) and 7.2 min (73 empty bands) on 4 vCPUs (Intel Xeon).", "Together these used 69 vCPU-minutes."]}}